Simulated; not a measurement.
{"material": "amorphous SiO₂/largely crystalline HfO₂ with an oxide layer of 50% Sn and 50% Zr", "family": "dipole layers between amorphous silica and largely crystalline hafnia", "design": {"dopant": "Zr", "codopant": "Sn", "share": 50}, "added_cations_1e14_per_cm2": {"Sn": 3.63, "Zr": 3.63}, "method": "Learned potentials made this structure. NEP89 quenched the two films, and PET-MAD relaxed them, and then, with every mass set to 25 u, melted the middle of the stack at 5000 K, held it at 3200 K for 4.5 ps, cooled it to 1400 K in 9 ps and then to 100 K, and relaxed it. r²SCAN at 500 eV (PAW, Γ point, dipole correction) then relaxed it for up to 12 steps, towards 0.12 eV/Å. Atoms tagged 0 stayed where the potentials put them, and those tagged 2 moved as one body. The undoped stacks' and crystalline oxides' values were calculated beforehand in the DFT code, with the same PAW files. A threshold shift is the vacuum step of a blank, which is the same stack with a layer of HfO₂, less this stack's.", "check_against_measurements": "This method missed its check: for six elements, differences between mean shifts were 0.32 V off, where 0.25 was allowed and predicting no change gives 0.44. That supports a large change's direction, and not its size. The other quantities are unchecked. No measured shift was compared for Sn. No measured shift was compared for Zr.", "limits": "There is no silicon channel, gate metal or fixed charge, and the layer was put at the interface by hand. The potentials have no explicit long-range electrostatics. PET-MAD's energies favour large dipoles more than r²SCAN's do, so it probably exaggerates differences between layers. The slab's free faces can set its gap. The melt's height is fixed by an assumed volume for each oxide, which the added thickness mostly repeats.", "note": "This is one small glass. Its step scatters from glass to glass by 0.6 to 1.2 V, depending on the layer, so only the mean of many is a prediction. A state's shares are as the DFT code divides it among the atoms, and another division would give other shares.", "zero_of_the_shifts": "The blank only adds HfO₂ to HfO₂, which should shift nothing, yet its vacuum step lies 0.26 ± 0.05 V from that of the stack with no layer, for an unknown cause. So the zero of these shifts is unsure by about that much, and those from the blank were mostly more negative than the measured ones. This layer's mean shift is negative from the blank and positive from the stack with no layer, so the calculation doesn't show which way it moves a threshold.", "threshold_shift_of_all_cells_V": {"mean": -0.092, "standard_error": 0.066, "cells": 121, "mean_from_the_stack_with_no_layer": 0.193}, "r2SCAN": {"vacuum_step_hafnia_less_silica_eV": -1.48, "slab_gap_eV": 3.043, "highest_filled_state_shares": {"O": 0.95, "Si": 0.0, "Hf": 0.01, "Sn": 0.01, "Zr": 0.03}, "lowest_empty_state_shares": {"O": 0.51, "Si": 0.03, "Hf": 0.01, "Sn": 0.41, "Zr": 0.05}, "threshold_shift_V": -0.21, "largest_force_left_eV_per_angstrom": 0.719, "dopants": {"Sn": {"effective_coordination_number": 4.72, "oxygen_bond_angstrom": 1.993, "share_of_its_oxygens_on_Si": 0.35, "share_of_its_oxygens_on_Hf": 0.53}, "Zr": {"effective_coordination_number": 5.09, "oxygen_bond_angstrom": 2.072, "share_of_its_oxygens_on_Si": 0.2, "share_of_its_oxygens_on_Hf": 0.75}}, "Si_O_Si_bridges": 43, "oxygens_on_one_Si": 10, "O_O_bonds": 0}, "structure_from_the_learned_potentials": {"cell_angstrom": [10.5, 10.5, 29.0], "elements": "O O O O O O O O O Si O O Si Si O Si Si Si O O O O O O O Si O O O O O Si O O O O O O O O O O Si Si Si O Si O O O Si O O O Si Si O O Si Si Si O Si O Si Si O O Si O Si Si O Hf O O O O O O O Hf Hf O O O Hf Hf O Hf O O O Hf Hf O Hf O O O Hf O O O O O O Hf O O O O Hf O O Hf O Hf Hf O O O O Hf O Hf O O O O O Hf O Hf Hf O Hf Hf O Hf O Hf O O O O O Sn O O O Zr Zr O O O Sn Sn O Zr O O Zr Sn O O O O", "tags": "100100010010101110101101110110001101111000110010000000101110111110110000222121121221112121122211111112121211212221111122122112111222221221222122111111111111111111111111", "positions_angstrom": [[1.232, 2.375, 12.967], [7.977, 2.748, 6.772], [0.426, 9.484, 7.354], [5.161, 8.349, 13.29], [2.584, 2.646, 5.644], [4.185, 0.449, 6.105], [9.515, 9.741, 5.167], [1.687, 5.762, 9.844], [2.039, 4.202, 7.67], [7.746, 1.691, 7.967], [2.342, 2.09, 10.488], [6.371, 1.012, 7.51], [3.208, 1.713, 9.15], [0.568, 9.525, 5.727], [7.427, 4.199, 12.155], [5.088, 4.392, 9.183], [0.889, 5.755, 11.247], [9.56, 9.828, 8.142], [6.654, 10.283, 10.051], [1.297, 8.131, 5.23], [8.113, 5.865, 10.22], [4.085, 0.438, 9.623], [8.597, 4.931, 5.53], [8.756, 8.784, 12.106], [7.501, 2.175, 9.509], [3.281, 5.36, 12.754], [0.085, 3.268, 6.142], [8.772, 6.314, 13.393], [5.418, 4.643, 10.749], [8.351, 9.051, 7.386], [9.152, 0.88, 7.972], [5.559, 10.349, 6.763], [5.401, 3.025, 14.016], [0.016, 7.1, 11.481], [2.138, 6.81, 7.406], [3.768, 1.37, 12.722], [9.775, 9.496, 9.716], [6.246, 1.663, 11.846], [3.314, 3.851, 12.172], [9.245, 4.48, 8.114], [2.243, 1.184, 7.796], [7.773, 6.522, 7.481], [9.584, 7.557, 12.756], [5.064, 7.607, 11.866], [9.147, 3.828, 6.606], [1.614, 5.299, 5.347], [5.335, 1.626, 13.201], [8.038, 7.598, 5.144], [1.598, 0.23, 5.394], [6.657, 4.666, 8.741], [1.607, 3.85, 6.152], [4.051, 5.562, 8.664], [10.165, 6.702, 6.51], [6.602, 9.758, 5.623], [7.272, 1.123, 10.744], [1.216, 6.734, 6.071], [0.57, 10.051, 12.09], [1.683, 5.685, 12.681], [5.188, 9.762, 9.566], [2.69, 1.112, 6.227], [6.832, 5.339, 11.182], [10.409, 4.455, 11.265], [9.634, 9.906, 11.299], [4.824, 8.562, 10.577], [2.613, 2.382, 12.106], [8.066, 5.465, 8.662], [4.313, 2.957, 8.88], [8.745, 0.777, 11.357], [8.619, 6.443, 6.108], [5.19, 9.317, 7.995], [2.451, 5.576, 8.418], [8.099, 9.102, 5.774], [5.538, 3.991, 22.038], [4.068, 7.491, 23.426], [2.772, 2.244, 23.801], [4.18, 5.557, 19.607], [5.215, 9.241, 23.851], [6.907, 5.794, 20.177], [4.237, 2.548, 19.567], [8.068, 3.992, 21.848], [4.613, 0.645, 18.136], [6.654, 5.741, 22.329], [1.404, 2.244, 22.326], [1.702, 2.243, 20.171], [9.447, 2.134, 19.927], [9.647, 7.718, 17.957], [1.405, 9.243, 22.323], [0.401, 5.756, 18.324], [10.466, 2.241, 23.852], [3.186, 0.662, 19.676], [7.189, 7.205, 17.967], [2.773, 9.246, 23.798], [2.772, 5.747, 23.799], [4.068, 0.491, 23.428], [8.333, 3.995, 19.798], [4.147, 9.385, 19.911], [2.888, 4.031, 19.755], [7.447, 5.165, 15.608], [1.662, 4.085, 18.182], [1.774, 0.407, 18.276], [5.572, 9.369, 18.382], [2.818, 7.493, 21.841], [1.691, 9.165, 20.232], [5.213, 5.74, 23.851], [4.043, 5.52, 14.178], [8.022, 5.744, 23.805], [6.916, 2.209, 20.018], [5.9, 2.267, 18.19], [0.288, 3.993, 22.039], [6.899, 9.182, 20.059], [0.289, 7.493, 22.038], [10.466, 9.243, 23.851], [9.319, 7.492, 23.431], [5.952, 0.527, 14.213], [9.663, 3.864, 18.257], [5.651, 5.772, 18.239], [10.42, 8.006, 14.074], [7.317, 0.227, 15.606], [4.067, 3.99, 23.429], [8.068, 0.492, 21.846], [9.443, 9.172, 20.063], [8.024, 2.244, 23.806], [8.07, 7.491, 21.847], [8.734, 3.744, 16.405], [1.677, 5.797, 20.195], [6.655, 2.243, 22.331], [4.598, 7.58, 18.35], [9.779, 0.32, 18.157], [3.827, 6.563, 11.806], [2.818, 0.493, 21.842], [5.54, 0.493, 22.039], [9.321, 0.491, 23.43], [0.289, 0.492, 22.035], [1.403, 5.744, 22.325], [3.081, 7.524, 19.722], [5.215, 2.242, 23.856], [6.656, 9.242, 22.328], [8.344, 0.4, 19.676], [5.542, 7.492, 22.038], [9.318, 3.992, 23.432], [8.024, 9.245, 23.804], [8.289, 7.483, 19.718], [2.815, 3.993, 21.844], [10.465, 5.743, 23.853], [7.15, 4.164, 18.201], [9.462, 3.461, 14.397], [9.902, 5.606, 16.5], [0.469, 9.224, 18.618], [7.116, 0.348, 17.99], [5.505, 9.311, 16.317], [4.925, 3.914, 17.18], [5.478, 4.493, 15.308], [4.595, 7.982, 15.135], [5.264, 6.377, 16.237], [8.913, 0.734, 14.614], [1.395, 0.346, 15.016], [1.318, 9.329, 13.842], [0.112, 1.742, 14.535], [6.433, 6.758, 11.817], [8.418, 7.06, 16.273], [7.196, 2.308, 16.392], [1.665, 7.514, 18.219], [0.407, 2.097, 18.422], [9.215, 4.484, 12.792], [10.439, 2.444, 16.427], [8.018, 8.791, 15.596], [9.483, 5.8, 19.798], [2.732, 8.342, 14.737]]}, "structure_after_r2SCAN": {"cell_angstrom": [10.5, 10.5, 29.0], "elements": "O O O O O O O O O Si O O Si Si O Si Si Si O O O O O O O Si O O O O O Si O O O O O O O O O O Si Si Si O Si O O O Si O O O Si Si O O Si Si Si O Si O Si Si O O Si O Si Si O Hf O O O O O O O Hf Hf O O O Hf Hf O Hf O O O Hf Hf O Hf O O O Hf O O O O O O Hf O O O O Hf O O Hf O Hf Hf O O O O Hf O Hf O O O O O Hf O Hf Hf O Hf Hf O Hf O Hf O O O O O Sn O O O Zr Zr O O O Sn Sn O Zr O O Zr Sn O O O O", "tags": "100100010010101110101101110110001101111000110010000000101110111110110000222121121221112121122211111112121211212221111122122112111222221221222122111111111111111111111111", "positions_angstrom": [[1.318, 2.383, 12.786], [7.977, 2.748, 6.772], [0.426, 9.484, 7.354], [5.178, 8.323, 13.17], [2.584, 2.646, 5.644], [4.185, 0.449, 6.105], [9.515, 9.741, 5.167], [1.642, 5.691, 9.847], [2.039, 4.202, 7.67], [7.746, 1.691, 7.967], [2.349, 2.216, 10.346], [6.371, 1.012, 7.51], [3.228, 1.777, 9.058], [0.568, 9.525, 5.727], [7.182, 4.538, 12.375], [5.088, 4.394, 9.144], [0.851, 5.731, 11.272], [9.56, 9.828, 8.142], [6.632, 10.285, 10.083], [1.297, 8.131, 5.23], [8.163, 5.768, 10.238], [4.13, 0.55, 9.555], [8.597, 4.931, 5.53], [8.816, 8.889, 12.094], [7.503, 2.203, 9.479], [3.322, 5.361, 12.694], [0.085, 3.268, 6.142], [8.78, 6.567, 13.504], [5.392, 4.638, 10.712], [8.351, 9.051, 7.386], [9.152, 0.88, 7.972], [5.559, 10.349, 6.763], [5.191, 2.851, 13.934], [0.039, 7.124, 11.497], [2.138, 6.81, 7.406], [3.78, 1.263, 12.44], [9.792, 9.501, 9.702], [6.284, 1.831, 11.731], [3.39, 3.851, 12.125], [9.245, 4.48, 8.114], [2.243, 1.184, 7.796], [7.773, 6.522, 7.481], [9.673, 7.707, 12.758], [4.978, 7.681, 11.712], [9.147, 3.828, 6.606], [1.614, 5.299, 5.347], [5.306, 1.543, 13.001], [8.038, 7.598, 5.144], [1.598, 0.23, 5.394], [6.657, 4.666, 8.741], [1.607, 3.85, 6.152], [4.051, 5.562, 8.664], [10.165, 6.702, 6.51], [6.602, 9.758, 5.623], [7.293, 1.148, 10.702], [1.216, 6.734, 6.071], [0.641, 10.136, 12.01], [1.724, 5.659, 12.666], [5.158, 9.83, 9.541], [2.69, 1.112, 6.227], [6.755, 5.44, 11.1], [10.275, 4.52, 11.404], [9.683, 9.984, 11.258], [4.591, 8.711, 10.54], [2.675, 2.397, 11.95], [8.066, 5.465, 8.662], [4.348, 2.982, 8.755], [8.779, 0.842, 11.296], [8.619, 6.443, 6.108], [5.19, 9.317, 7.995], [2.451, 5.576, 8.418], [8.099, 9.102, 5.774], [5.627, 3.956, 21.571], [4.157, 7.457, 22.959], [2.862, 2.21, 23.334], [4.291, 5.6, 19.265], [5.304, 9.206, 23.384], [6.996, 5.733, 19.719], [4.311, 2.501, 19.129], [8.156, 3.958, 21.381], [4.777, 0.568, 17.782], [6.744, 5.706, 21.862], [1.493, 2.21, 21.859], [1.819, 2.234, 19.702], [9.544, 2.056, 19.496], [9.726, 7.642, 17.501], [1.494, 9.208, 21.856], [0.479, 5.716, 17.843], [10.555, 2.206, 23.385], [3.298, 0.579, 19.235], [7.23, 7.344, 17.678], [2.862, 9.211, 23.331], [2.86, 5.713, 23.333], [4.157, 0.457, 22.961], [8.497, 3.956, 19.349], [4.251, 9.24, 19.436], [3.008, 4.024, 19.262], [7.695, 4.808, 14.901], [1.867, 4.141, 17.659], [1.918, 0.349, 17.828], [5.714, 9.238, 17.989], [2.907, 7.458, 21.374], [1.782, 9.127, 19.751], [5.302, 5.706, 23.384], [4.182, 5.555, 14.083], [8.111, 5.71, 23.338], [7.021, 2.218, 19.53], [5.955, 2.213, 17.79], [0.377, 3.959, 21.572], [7.012, 9.181, 19.679], [0.378, 7.459, 21.571], [10.555, 9.208, 23.384], [9.408, 7.458, 22.964], [6.018, 0.413, 13.882], [9.919, 3.811, 17.926], [5.831, 5.77, 17.95], [10.594, 8.124, 14.008], [7.368, 0.11, 15.286], [4.156, 3.956, 22.962], [8.157, 0.458, 21.38], [9.575, 9.143, 19.616], [8.113, 2.21, 23.339], [8.158, 7.457, 21.38], [8.865, 3.613, 16.082], [1.752, 5.756, 19.725], [6.744, 2.209, 21.864], [4.586, 7.477, 17.674], [9.907, 0.264, 17.72], [3.814, 6.565, 11.718], [2.907, 0.459, 21.375], [5.629, 0.459, 21.572], [9.41, 0.457, 22.963], [0.378, 0.458, 21.568], [1.492, 5.71, 21.858], [3.149, 7.457, 19.233], [5.304, 2.207, 23.389], [6.745, 9.208, 21.861], [8.456, 0.34, 19.232], [5.631, 7.457, 21.571], [9.407, 3.958, 22.966], [8.113, 9.211, 23.337], [8.449, 7.475, 19.285], [2.904, 3.959, 21.378], [10.554, 5.709, 23.386], [7.442, 4.254, 17.669], [9.486, 3.251, 14.084], [9.848, 5.496, 16.114], [0.565, 9.151, 18.11], [7.255, 0.224, 17.552], [5.599, 9.298, 15.959], [5.062, 4.037, 16.938], [5.7, 4.369, 14.995], [4.711, 7.834, 14.99], [6.087, 6.384, 15.791], [9.023, 0.588, 14.394], [1.572, 0.358, 14.814], [1.557, 9.335, 13.668], [0.187, 1.615, 14.199], [6.383, 6.978, 11.38], [8.263, 6.89, 15.76], [7.153, 2.266, 16.032], [1.753, 7.466, 17.733], [0.54, 2.01, 18.02], [9.022, 4.686, 12.896], [10.554, 2.374, 16.071], [7.997, 8.657, 15.191], [9.581, 5.775, 19.361], [2.829, 8.222, 14.594]]}, "run_times": ["melt and quench of 2 cells with the learned potential PET-MAD, 64 runs (168 atoms): 2,034 to 7,077 s each on 4 vCPUs (AMD EPYC, Intel Xeon).", "r²SCAN relaxation, 127 runs (168 atoms): 129 to 1,223 s each on 16 vCPUs (AMD EPYC, Intel Xeon).", "HSE06 single point, 4 runs (168 atoms): 592 to 696 s each on 16 vCPUs (AMD EPYC, Intel Xeon)."]}